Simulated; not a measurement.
{"material": "amorphous SiO₂/largely crystalline HfO₂ with an oxide layer of 75% Ga and 25% Nb", "family": "dipole layers between amorphous silica and largely crystalline hafnia", "design": {"dopant": "Nb", "codopant": "Ga", "share": 75}, "added_cations_1e14_per_cm2": {"Ga": 5.44, "Nb": 1.81}, "method": "Learned potentials made this structure. NEP89 quenched the two films, and PET-MAD relaxed them, and then, with every mass set to 25 u, melted the middle of the stack at 5000 K, held it at 3200 K for 4.5 ps, cooled it to 1400 K in 9 ps and then to 100 K, and relaxed it. r²SCAN at 500 eV (PAW, Γ point, dipole correction) then relaxed it for up to 12 steps, towards 0.12 eV/Å. Atoms tagged 0 stayed where the potentials put them, and those tagged 2 moved as one body. The undoped stacks' and crystalline oxides' values were calculated beforehand in the DFT code, with the same PAW files. A threshold shift is the vacuum step of a blank, which is the same stack with a layer of HfO₂, less this stack's.", "check_against_measurements": "This method missed its check: for six elements, differences between mean shifts were 0.32 V off, where 0.25 was allowed and predicting no change gives 0.44. That supports a large change's direction, and not its size. The other quantities are unchecked. No measured shift was compared for Ga. No measured shift was compared for Nb.", "limits": "There is no silicon channel, gate metal or fixed charge, and the layer was put at the interface by hand. The potentials have no explicit long-range electrostatics. PET-MAD's energies favour large dipoles more than r²SCAN's do, so it probably exaggerates differences between layers. The slab's free faces can set its gap. The melt's height is fixed by an assumed volume for each oxide, which the added thickness mostly repeats.", "note": "This is one small glass. Its step scatters from glass to glass by 0.6 to 1.2 V, depending on the layer, so only the mean of many is a prediction. A state's shares are as the DFT code divides it among the atoms, and another division would give other shares.", "zero_of_the_shifts": "The blank only adds HfO₂ to HfO₂, which should shift nothing, yet its vacuum step lies 0.26 ± 0.05 V from that of the stack with no layer, for an unknown cause. So the zero of these shifts is unsure by about that much, and those from the blank were mostly more negative than the measured ones.", "threshold_shift_of_all_cells_V": {"mean": 0.107, "standard_error": 0.062, "cells": 126, "mean_from_the_stack_with_no_layer": 0.369}, "r2SCAN": {"vacuum_step_hafnia_less_silica_eV": -2.075, "slab_gap_eV": 3.869, "highest_filled_state_shares": {"Si": 0.0, "O": 0.95, "Hf": 0.04, "Ga": 0.0, "Nb": 0.0}, "lowest_empty_state_shares": {"Si": 0.01, "O": 0.35, "Hf": 0.03, "Ga": 0.02, "Nb": 0.6}, "threshold_shift_V": 0.381, "largest_force_left_eV_per_angstrom": 0.086, "dopants": {"Ga": {"effective_coordination_number": 3.95, "oxygen_bond_angstrom": 1.85, "share_of_its_oxygens_on_Si": 0.4, "share_of_its_oxygens_on_Hf": 0.4}, "Nb": {"effective_coordination_number": 4.52, "oxygen_bond_angstrom": 1.917, "share_of_its_oxygens_on_Si": 0.36, "share_of_its_oxygens_on_Hf": 0.27}}, "Si_O_Si_bridges": 43, "oxygens_on_one_Si": 10, "O_O_bonds": 0}, "structure_from_the_learned_potentials": {"cell_angstrom": [10.5, 10.5, 29.0], "elements": "Si O O O O O Si O O O O O Si Si O Si O O O Si O O O Si O Si Si Si O O Si Si O Si Si Si O O O Si Si O Si O O Si O O O O O Si O Si O O O O Si O Si O Si O O O O O O O O O O O O O O O Hf Hf O O O O O Hf Hf Hf Hf O O O O O O O Hf O Hf Hf O Hf O Hf Hf O O O O O Hf O O O O O O Hf O O O Hf O O Hf Hf O Hf O O Hf O Hf Hf O Hf O O O O O O Hf Hf O O O O Ga O Ga O Nb Ga O O Ga O O O Ga O Nb O O Ga", "tags": "1101111100111111100001001000011101100010000010000010101010100010111001111112221212212121112122112122222122211121121221121211111222122122111222111111111111111111111111", "positions_angstrom": [[9.675, 2.592, 11.413], [2.337, 8.314, 13.188], [5.498, 1.942, 7.848], [5.67, 7.798, 12.066], [5.588, 9.607, 17.534], [3.885, 7.754, 9.949], [2.586, 6.904, 9.543], [1.298, 6.0, 13.507], [8.62, 5.064, 6.749], [3.021, 6.167, 8.055], [4.019, 1.373, 12.724], [8.807, 1.488, 12.229], [5.138, 8.478, 10.687], [7.258, 1.656, 12.67], [3.888, 6.34, 13.216], [6.129, 4.434, 12.672], [6.601, 4.975, 11.22], [2.45, 4.68, 5.846], [6.457, 4.384, 8.077], [3.416, 8.642, 6.31], [3.221, 0.674, 7.488], [8.235, 5.842, 9.286], [1.993, 8.897, 7.105], [6.089, 3.212, 7.026], [7.093, 3.218, 13.247], [8.752, 9.887, 7.371], [2.376, 6.126, 6.54], [6.188, 8.374, 7.86], [5.011, 3.895, 6.023], [3.951, 1.653, 9.989], [2.457, 6.755, 12.656], [4.706, 1.018, 11.301], [9.232, 0.253, 6.071], [8.157, 5.13, 10.725], [2.033, 9.035, 14.616], [0.744, 7.982, 7.632], [3.233, 3.182, 7.841], [9.786, 8.64, 7.543], [1.171, 7.622, 9.166], [7.53, 5.58, 7.864], [8.826, 3.444, 6.65], [0.48, 1.343, 7.688], [0.002, 1.269, 6.129], [3.533, 9.895, 5.279], [2.221, 6.33, 11.079], [3.462, 3.5, 6.242], [7.404, 2.807, 6.178], [4.726, 8.61, 7.243], [8.807, 0.345, 8.69], [3.287, 2.171, 5.335], [5.402, 7.894, 14.832], [3.953, 1.818, 8.39], [9.914, 5.468, 16.843], [2.821, 0.724, 5.882], [9.145, 5.946, 11.688], [9.991, 2.781, 5.722], [6.257, 1.508, 11.395], [9.069, 2.975, 8.192], [5.339, 7.028, 13.485], [6.768, 6.92, 7.442], [9.789, 1.638, 8.749], [0.836, 6.633, 6.702], [3.943, 2.717, 13.66], [7.237, 9.408, 7.197], [4.629, 9.938, 11.098], [10.44, 1.83, 10.207], [8.634, 3.584, 10.693], [3.229, 7.18, 5.628], [1.272, 0.677, 5.368], [1.668, 0.046, 14.273], [6.288, 5.712, 13.654], [6.231, 8.545, 9.484], [0.896, 5.445, 19.823], [8.861, 5.341, 20.003], [8.873, 1.893, 20.095], [9.974, 5.332, 23.672], [1.917, 5.338, 23.711], [7.485, 3.59, 21.903], [2.335, 2.023, 18.339], [0.769, 0.082, 23.292], [0.477, 9.896, 17.69], [10.012, 3.582, 21.714], [1.918, 8.831, 23.711], [1.046, 7.114, 17.827], [4.719, 5.344, 23.653], [10.091, 10.485, 19.586], [3.35, 8.837, 22.176], [10.217, 3.643, 19.607], [2.275, 5.346, 18.292], [3.568, 8.75, 19.992], [4.72, 1.843, 23.654], [0.905, 8.806, 19.863], [10.011, 7.084, 21.715], [4.76, 7.089, 21.694], [3.189, 0.117, 18.251], [6.015, 1.607, 19.546], [8.602, 5.34, 22.199], [3.585, 3.656, 18.068], [8.602, 1.84, 22.199], [0.77, 7.084, 23.293], [7.487, 7.092, 21.903], [6.01, 0.092, 23.286], [4.719, 8.841, 23.65], [2.212, 8.807, 18.298], [0.771, 3.583, 23.293], [2.231, 0.084, 21.893], [4.759, 3.587, 21.698], [3.594, 1.922, 20.041], [3.681, 7.236, 17.925], [3.619, 5.39, 19.954], [6.012, 3.591, 23.286], [0.799, 1.664, 19.575], [6.138, 8.812, 19.848], [7.159, 5.342, 23.716], [1.105, 3.684, 18.133], [2.234, 3.587, 21.896], [9.974, 8.84, 23.671], [7.463, 8.77, 18.239], [8.697, 7.151, 18.183], [1.921, 1.833, 23.711], [8.448, 0.126, 18.317], [6.012, 7.091, 23.283], [6.235, 7.036, 17.806], [1.744, 1.651, 16.44], [5.002, 7.073, 19.561], [7.559, 5.388, 18.239], [6.194, 3.554, 17.95], [3.351, 1.836, 22.179], [7.162, 1.843, 23.721], [7.484, 0.093, 21.904], [4.92, 3.581, 19.571], [7.159, 8.843, 23.717], [3.35, 5.339, 22.178], [4.82, 10.422, 19.499], [2.231, 7.087, 21.892], [8.602, 8.842, 22.197], [8.841, 8.812, 20.046], [0.6, 8.278, 15.232], [9.633, 5.594, 14.45], [4.758, 0.09, 21.698], [9.979, 1.834, 23.667], [10.01, 0.08, 21.712], [10.186, 7.099, 19.593], [7.623, 1.955, 18.427], [2.972, 8.824, 15.95], [7.284, 1.75, 16.384], [4.743, 2.748, 15.076], [0.144, 3.395, 12.408], [8.984, 4.325, 15.637], [9.764, 0.498, 15.122], [6.156, 3.228, 16.045], [6.937, 0.571, 13.802], [0.965, 1.799, 14.845], [10.306, 5.145, 12.786], [4.614, 3.844, 12.676], [10.103, 3.017, 15.201], [4.769, 8.24, 16.495], [6.16, 5.333, 19.731], [2.116, 5.432, 16.146], [8.775, 3.594, 18.163], [7.881, 0.361, 15.306], [2.358, 2.833, 14.012], [0.599, 6.278, 15.69], [8.177, 9.197, 16.198], [7.296, 4.707, 16.097], [10.016, 9.535, 16.186]]}, "structure_after_r2SCAN": {"cell_angstrom": [10.5, 10.5, 29.0], "elements": "Si O O O O O Si O O O O O Si Si O Si O O O Si O O O Si O Si Si Si O O Si Si O Si Si Si O O O Si Si O Si O O Si O O O O O Si O Si O O O O Si O Si O Si O O O O O O O O O O O O O O O Hf Hf O O O O O Hf Hf Hf Hf O O O O O O O Hf O Hf Hf O Hf O Hf Hf O O O O O Hf O O O O O O Hf O O O Hf O O Hf Hf O Hf O O Hf O Hf Hf O Hf O O O O O O Hf Hf O O O O Ga O Ga O Nb Ga O O Ga O O O Ga O Nb O O Ga", "tags": "1101111100111111100001001000011101100010000010000010101010100010111001111112221212212121112122112122222122211121121221121211111222122122111222111111111111111111111111", "positions_angstrom": [[9.568, 2.549, 11.378], [2.107, 8.268, 12.855], [5.498, 1.942, 7.848], [5.629, 7.737, 11.995], [5.382, 9.594, 17.252], [3.811, 7.737, 9.971], [2.554, 6.859, 9.511], [1.17, 5.946, 13.389], [8.62, 5.064, 6.749], [3.021, 6.167, 8.055], [3.936, 1.351, 12.661], [8.664, 1.44, 12.132], [5.082, 8.456, 10.653], [7.107, 1.624, 12.525], [3.742, 6.368, 13.161], [5.977, 4.395, 12.544], [6.503, 4.942, 11.118], [2.45, 4.68, 5.846], [6.457, 4.384, 8.077], [3.416, 8.642, 6.31], [3.221, 0.674, 7.488], [8.238, 5.849, 9.281], [1.993, 8.897, 7.105], [6.089, 3.212, 7.026], [6.915, 3.167, 13.15], [8.752, 9.887, 7.371], [2.376, 6.126, 6.54], [6.188, 8.374, 7.86], [5.011, 3.895, 6.023], [3.837, 1.635, 9.969], [2.323, 6.678, 12.506], [4.612, 0.99, 11.242], [9.232, 0.253, 6.071], [8.077, 5.117, 10.699], [1.768, 9.057, 14.234], [0.744, 7.982, 7.632], [3.233, 3.182, 7.841], [9.786, 8.64, 7.543], [1.155, 7.616, 9.163], [7.53, 5.58, 7.864], [8.826, 3.444, 6.65], [0.48, 1.343, 7.688], [0.002, 1.269, 6.129], [3.533, 9.895, 5.279], [2.177, 6.15, 10.964], [3.462, 3.5, 6.242], [7.404, 2.807, 6.178], [4.726, 8.61, 7.243], [8.807, 0.345, 8.69], [3.287, 2.171, 5.335], [5.315, 7.893, 14.704], [3.953, 1.818, 8.39], [10.056, 5.334, 16.801], [2.821, 0.724, 5.882], [8.999, 5.91, 11.738], [9.991, 2.781, 5.722], [6.145, 1.535, 11.227], [9.069, 2.975, 8.192], [5.224, 6.99, 13.392], [6.768, 6.92, 7.442], [9.789, 1.638, 8.749], [0.836, 6.633, 6.702], [3.779, 2.739, 13.504], [7.237, 9.408, 7.197], [4.578, 9.91, 11.076], [10.416, 1.826, 10.215], [8.575, 3.579, 10.661], [3.229, 7.18, 5.628], [1.272, 0.677, 5.368], [1.384, 0.045, 13.821], [6.119, 5.64, 13.567], [6.195, 8.53, 9.478], [0.578, 5.351, 19.51], [8.541, 5.232, 19.706], [8.569, 1.843, 19.797], [9.642, 5.241, 23.368], [1.585, 5.247, 23.407], [7.153, 3.499, 21.599], [2.069, 1.882, 18.026], [0.437, -0.009, 22.988], [0.221, 9.863, 17.431], [9.679, 3.49, 21.41], [1.586, 8.74, 23.407], [0.846, 7.131, 17.515], [4.386, 5.253, 23.349], [9.792, 10.396, 19.294], [3.017, 8.745, 21.872], [9.944, 3.532, 19.317], [1.958, 5.191, 17.975], [3.264, 8.687, 19.736], [4.388, 1.752, 23.35], [0.59, 8.716, 19.602], [9.679, 6.993, 21.411], [4.428, 6.997, 21.39], [2.977, 0.017, 17.935], [5.723, 1.544, 19.256], [8.27, 5.248, 21.895], [3.308, 3.533, 17.77], [8.269, 1.748, 21.895], [0.437, 6.993, 22.989], [7.155, 7.0, 21.599], [5.678, 0.001, 22.982], [4.387, 8.75, 23.346], [1.943, 8.77, 18.072], [0.438, 3.492, 22.99], [1.899, -0.007, 21.589], [4.427, 3.496, 21.394], [3.285, 1.824, 19.75], [3.471, 7.335, 17.593], [3.28, 5.337, 19.614], [5.679, 3.5, 22.982], [0.512, 1.536, 19.282], [5.842, 8.744, 19.562], [6.827, 5.25, 23.412], [0.863, 3.516, 17.888], [1.901, 3.496, 21.592], [9.642, 8.749, 23.367], [7.212, 8.664, 17.928], [8.469, 7.037, 17.823], [1.589, 1.742, 23.407], [8.15, 0.05, 18.055], [5.679, 7.0, 22.979], [6.002, 6.937, 17.643], [1.563, 1.515, 16.104], [4.697, 7.01, 19.272], [7.219, 5.322, 18.028], [5.96, 3.504, 17.694], [3.018, 1.745, 21.875], [6.83, 1.752, 23.417], [7.151, 0.002, 21.6], [4.62, 3.487, 19.271], [6.827, 8.752, 23.413], [3.017, 5.248, 21.875], [4.574, 10.345, 19.217], [1.898, 6.996, 21.588], [8.269, 8.751, 21.893], [8.526, 8.692, 19.724], [0.388, 8.275, 14.917], [9.52, 5.53, 14.478], [4.426, -0.002, 21.394], [9.647, 1.742, 23.363], [9.677, -0.011, 21.408], [9.895, 7.004, 19.273], [7.342, 1.875, 18.138], [2.726, 8.892, 15.548], [7.081, 1.713, 16.103], [4.554, 2.818, 14.922], [-0.005, 3.3, 12.451], [8.954, 4.236, 15.779], [9.541, 0.461, 14.857], [6.056, 3.251, 15.741], [6.712, 0.496, 13.583], [0.757, 1.782, 14.523], [10.14, 5.061, 12.809], [4.453, 3.842, 12.489], [9.94, 2.945, 15.075], [4.426, 8.373, 16.187], [5.815, 5.23, 19.511], [2.075, 5.448, 15.894], [8.578, 3.482, 17.803], [7.675, 0.288, 15.068], [2.196, 2.856, 13.806], [0.525, 6.298, 15.511], [7.98, 9.13, 15.944], [7.199, 4.705, 15.932], [9.815, 9.493, 15.891]]}, "run_times": ["melt and quench of 2 cells with the learned potential PET-MAD, 64 runs (166 atoms): 2,062 to 4,913 s each on 4 vCPUs (AMD EPYC, Intel Xeon).", "r²SCAN relaxation, 128 runs (166 atoms): 105 to 1,262 s each on 16 vCPUs (AMD EPYC, Intel Xeon).", "HSE06 single point, 4 runs (166 atoms): 441 to 734 s each on 16 vCPUs (AMD EPYC)."]}